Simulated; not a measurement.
{"formula": "ErNiGe2", "space_group": "Cmcm", "property": "optical response and colour of a metal", "method": {"name": "r²SCAN", "program": "our DFT code", "known_error": "In our tests on 21 metals, its reflectance near 633 nm missed the measured one by 4 percentage points in the median, but by 19 to 28 in copper, TiN and AuAl₂, and in an earlier test by 38 in VN."}, "notes": ["The spectrum is that of independent particles, without local fields or spin–orbit coupling. The free electrons' damping isn't calculated, but taken as 0.1 eV. The transitions between bands are smeared by 0.1 eV, and their lifetimes, which would smooth peaks and dips, are left out.", "A reflectance is a flat surface's at normal incidence, and the colour is that of its mirror reflection in daylight. They and ε are means over polarisations. The film is free-standing and has that mean ε, and the sunlight is AM1.5G. The sphere is far smaller than the wavelength, and a value for a range is a mean over photon energy.", "The 4f electrons of Er are held in the core, so every transition from or to them is missing.", "The lowest plasmon is taken as the first energy at which ε₁ rises through zero with an ε₂ under 2, or under 5 if that zero is sharp. The strongest peak of energy loss can lie far higher. Over 8 eV ε₁ often grazes zero, so the plasmon can be many eV wide, and another zero could have counted. Its energy hasn't been tested against measurement.", "The remaining notes are on the crystal's structure and ground state.", "A real form can lie above another if it is made at high pressure or temperature. DFT can also misrank two forms, as r²SCAN puts rutile above anatase, and hcp Co above bcc.", "Er is calculated as trivalent, with its 4f electrons held in the core, so their moment and levels are left out. Its PAW file is pslibrary's, regenerated with an added f projector that was set by agreement with VASP."], "values": {"unscreened_plasma_energy_of_free_electrons_eV": 4.7, "least_unscreened_plasma_energy_over_polarisations_eV": 3.63, "polarisation_of_plasmon_and_onset": "along a", "lowest_plasmon_eV": 16.77, "interband_onset_eV": null, "reflectance_percent": {"450 nm": 48, "550 nm": 47, "633 nm": 49, "650 nm": 50}, "permittivity_at_633_nm": {"ε1": 2.5, "ε2": 16}, "interband_ε2": {"0.5 eV": 46, "0.75 eV": 35, "1 eV": 24, "1.25 eV": 21, "1.5 eV": 18, "2 eV": 16, "3 eV": 13, "5 eV": 11}, "colour_CIELAB": {"L*": 75, "a*": 1, "b*": 0, "C*": 1}, "sunlight_absorbed_by_an_opaque_piece_percent": 44, "daylight_through_a_10_nm_film_percent": 28, "width_of_hyperbolic_range_eV": 0.0, "absorption_of_a_small_sphere_in_water_um2_per_um3": {"400 to 700 nm": 15, "700 to 1350 nm": 6.8}, "mean_interband_ε2_from_800_to_2500_nm": 28}, "structure": {"cell": {"a": 4.032, "b": 16.691, "c": 4.089}, "sites": [["Er", "4c", 0, 0.108, 0.25], ["Ni", "4c", 0, 0.3226, 0.25], ["Ge", "4c", 0, 0.4585, 0.25], ["Ge", "4c", 0, 0.7489, 0.25]], "relaxed_in": "r²SCAN", "starting_structure": "a calculated one from the Materials Project"}, "ground_state": {"method": "r²SCAN", "program": "our DFT code", "energy_above_hull_meV_per_atom": 6, "magnetic_order_without_4f_moments": "none"}, "notes_on_the_results": {"notes": ["The free electrons' plasma energy is 4.70 eV (5.2 along a, 3.6 along b and 5.1 along c). The plasmon is given for light polarised along a, where the crystal conducts best. That polarisation's ε₁ first rises through zero at 1.78 eV, but with an ε₂ of 13 that is too damped to count as a plasmon. The lowest zero that is sharp, or has little loss, is the plasmon at 16.77 eV.", "For light polarised along a, the ε₂ of the transitions between bands is already over 1 at 0.3 eV, the lowest energy that is looked at, so no onset is given. A clear window, in which it stays under 1 just above the plasmon, is looked for only where the plasmon lies under 5 eV.", "At 633 nm, by axis, ε is 2.7 + 12i along a, 8.5 + 22i along b and −3.8 + 14i along c. Depending on the polarisation, it reflects 42% along a, 51% along b and 54% along c, a contrast of 12 points.", "The absorption of a small sphere of it in water has no strong, clear peak between 0.5 and 5 eV, but rises to 46 μm² per μm³ by 5 eV. The sphere's plasmon needs ε₁ near −3.5 and a small ε₂.", "From 3.80 eV to 4.98 eV, ε₁ is negative for one polarisation and positive for another, and that is the widest of several such stretches. But to count as hyperbolic it has to be larger in size than ε₂ in both, and no such range is 0.05 eV wide. Within that stretch it comes nearest at 4.48 eV, where ε is 2.5 + 11i along a, −2.5 + 11i along b and 1.2 + 12i along c.", "The remaining notes are on the crystal's structure and ground state.", "The crystal lies 6 meV per atom above another structure of this formula, a measured one (COD 4310638) in space group Immm."]}, "run_times": {"this_property": ["Our DFT code, r²SCAN single point with independent-particle optics (8 atoms, 540 k-points, 270-point k-mesh for the optics, 120 bands, k·p interpolation between the k-points): 1.8 min on 4 vCPUs (AMD EPYC)."]}}